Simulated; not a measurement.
{"formula": "InSb3S6", "space_group": "Cmc2_1", "property": "effective masses", "method": {"name": "r²SCAN+rVV10 without spin–orbit coupling or phonons, as the bare bands' conductivity masses, averaged over each edge's carriers at 300 K", "program": "The DFT code and BoltzTraP2 26.3.1", "known_error": "We have no test on bands as narrow as its holes', whose masses depend strongly on the functional, and whose real carriers often hop as small polarons, while in our tests the electrons' masses of 12 semiconductors were 8% off HSE06's."}, "notes": ["The layers lie in the ac plane.", "A carrier's mass is the harmonic mean over directions.", "The distance to the next band is the least at one k-point, among the states within 0.1 eV of the edge.", "Spin–orbit coupling on its heavy atoms can change the masses markedly.", "Coordinates of k are in the reciprocal axes of the conventional cell.", "The remaining notes are on the crystal's structure and ground state.", "The gap in r²SCAN+rVV10 is typically 20 to 30% too narrow, by our tests."], "structure": {"cell": {"a": 11.23, "b": 13.914, "c": 6.685}, "sites": [["In", "4a", 0, 0.2191, 0], ["Sb", "4a", 0, 0.3862, 0.4744], ["Sb", "8b", 0.1842, 0.1175, 0.3805], ["S", "4a", 0, 0.0547, 0.1574], ["S", "4a", 0, 0.2243, 0.6381], ["S", "8b", 0.1585, 0.4633, 0.6874], ["S", "8b", 0.1765, 0.2737, 0.1922]], "relaxed_in": "r²SCAN+rVV10", "starting_structure": "a calculated one from the Alexandria database"}, "values": {"electron_mass_mₑ": 0.7, "electron_masses_by_direction_mₑ": {"along a": 0.37, "along c": 0.77, "along b": 3.4}, "electron_mass_within_layers_mₑ": 0.5, "electron_density_of_states_mass_mₑ": 1.5, "effective_density_of_conduction_states_at_300_K_per_cm3": 4.4e+19, "conduction_bottom_at": "Γ", "distance_to_the_next_conduction_band_eV": 0.21, "hole_mass_mₑ": 3.3, "hole_masses_by_direction_mₑ": {"along a": 2.2, "along c": 4.1, "along b": 4.7}, "hole_mass_within_layers_mₑ": 2.9, "hole_density_of_states_mass_mₑ": 6.6, "effective_density_of_valence_states_at_300_K_per_cm3": 4.2e+20, "valence_top_at": "near k = (0, 0.67, 0)", "distance_to_the_next_valence_band_eV": 0.0}, "ground_state": {"method": "r²SCAN+rVV10", "program": "dft", "energy_above_hull_meV_per_atom": 107, "magnetic_order": "none"}, "run_times": {"this_property": ["r²SCAN+rVV10 single point with band energies, 6 runs (20 atoms, 16 k-points): from 14 s (bands at 24 k-points) to 2.3 min (bands at 320 k-points) on 16 vCPUs (AMD EPYC), summing to 6.7 min.", "r²SCAN+rVV10 single point with band energies (20 atoms, 16 k-points, bands at 1 k-point): 16 s on 4 vCPUs (AMD EPYC).", "BoltzTraP2, band interpolation and Boltzmann transport (20 atoms, 10 bands, 642 irreducible k-points): 13 s on 4 vCPUs (Intel Xeon).", "Together these used 1.8 vCPU-hours."]}}